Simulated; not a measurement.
{"formula": "KCaRhH6", "space_group": "F-43m", "property": "orbital make-up of the electronic states", "method": {"name": "r²SCAN, with Löwdin's projections of the states", "program": "our DFT code", "known_error": "In our tests on 61 crystals, our DFT code and VASP agreed within 0.05 eV on a centre and 1 point on a share nine times in ten, but another choice of orbitals often changes a share by 10 to 60% of itself, and typically moves a centre by 0.1 eV, or by 0.3 for an early metal's d and 0.7 for a metal's p."}, "notes": ["Our DFT code projects the states on free atoms' orbitals, made orthogonal by Löwdin's method, and our own script averages over energy, so counts and shares are approximate.", "A shell's centre is the mean energy of the middle 80% of its filled states, over all its element's atoms, and its marks are the means around their 10% and 90% points. Its count includes its share of the bonds, so a formally empty shell has one too.", "Energies are from the valence-band top, and states are counted down to −12 eV, or −17 for K 3p. A shell may have gaps between its marks, so its centre is a mean and needn't be a level. Weight in a distant band can pull a mark far out, and the centre too.", "The shares of the highest filled and the lowest empty state are means over any states that are degenerate with them. Those within 0.3 eV can differ, since a flatter band nearby can outweigh that state.", "The rest of the states lies in shells that aren't named, such as most elements' outer s, or in no orbital, as between the atoms. Most metals' empty p shells aren't projected on, so their neighbours' counts and shares take in part of that weight.", "The empty d shell of Ca is projected on for the shares, and not for the counts.", "The d shell of Ca is wide enough to take in part of the neighbours' states, so its weight in the filled states can be too high.", "The remaining notes are on the crystal's structure and ground state.", "The gap in r²SCAN is typically 20 to 30% too narrow, by our tests."], "structure": {"cell": {"a": 7.51}, "sites": [["K", "4a", 0, 0, 0], ["Ca", "4b", 0.5, 0.5, 0.5], ["Rh", "4c", 0.25, 0.25, 0.25], ["H", "24g", 0.0291, 0.25, 0.25]], "relaxed_in": "r²SCAN", "starting_structure": "a calculated one, made by putting other elements into a structure from the Materials Project or the Crystallography Open Database and relaxing it with the learned potential PET-OMat"}, "values": {"filled_shells": {"K 3p": {"electrons_per_atom": 6.0, "centre_eV": -11.26, "lower_mark_eV": -11.3, "upper_mark_eV": -11.2}, "Rh 4d": {"electrons_per_atom": 8.4, "centre_eV": -0.93, "lower_mark_eV": -3.4, "upper_mark_eV": 0.0}, "H 1s": {"electrons_per_atom": 1.3, "centre_eV": -1.7, "lower_mark_eV": -3.9, "upper_mark_eV": -0.3}}, "shares_within_0.3_eV_of_the_valence_band_top_percent": {"Rh 4d": 88, "H 1s": 8, "Ca 3d": 2, "the rest": 2}, "shares_within_0.3_eV_of_the_conduction_band_bottom_percent": {"Rh 4d": 32, "Ca 3d": 30, "H 1s": 28, "the rest": 10}, "shares_of_the_highest_filled_state_percent": {"Rh 4d": 84, "H 1s": 13, "Ca 3d": 2, "the rest": 2}, "shares_of_the_lowest_empty_state_percent": {"Rh 4d": 33, "H 1s": 29, "Ca 3d": 28, "the rest": 10}}, "ground_state": {"method": "r²SCAN", "program": "our DFT code", "energy_above_hull_meV_per_atom": 0, "magnetic_order": "none"}, "notes_on_the_results": {"notes": ["The highest energy at which K 3p holds most of the states is −11.21 eV, and the next band begins 6.10 eV above that."]}, "run_times": {"this_property": ["Our DFT code, r²SCAN single point with density of states, 2 runs (9 atoms, 6×6×6 k-mesh, 13×13×13 k-mesh for the density of states): 22 s each on 4 vCPUs (Intel Xeon).", "Of these, the runs added for the analysis of the shells (methods run: r²SCAN) used 88 vCPU-seconds.", "Of these, the runs added for the analysis of the band edges (methods run: r²SCAN) used 88 vCPU-seconds.", "A calculation may also rest on runs that weren't added for it."]}}